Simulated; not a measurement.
{"formula": "C12H8Cl5NO", "space_group": "P-1", "property": "spin–orbit splittings at the band edges", "method": {"name": "r²SCAN with spin–orbit coupling", "program": "dft", "known_error": "In our tests on 11 semiconductors with no atom heavier than tellurium, r²SCAN's split-off energies were typically 5% under the measured ones (in Carrier and Wei, arXiv:cond-mat/0403409), while its gaps are usually too narrow, and its spin splittings have had only one test against measurement (Sakano et al., arXiv:1205.3005)."}, "notes": ["The bands, and so the gap, were made self-consistent with spin–orbit coupling, with no atom moved.", "The crystal has an inversion, which with time reversal keeps every level twofold, so no band's spins are split.", "Coordinates of k are in the reciprocal axes of the conventional cell.", "The remaining notes are on the crystal's structure and ground state.", "In a crystal of molecules, the gap in r²SCAN+rVV10 was typically 35 to 45% narrower than by G₀W₀ in our tests."], "structure": {"cell": {"a": 6.791, "b": 9.251, "c": 11.612, "alpha": 99.45, "beta": 104.98, "gamma": 105.15}, "sites": [["C", "2i", 0.0611, 0.324, 0.0483], ["C", "2i", 0.0898, 0.9019, 0.164], ["C", "2i", 0.1139, 0.1286, 0.9193], ["C", "2i", 0.1429, 0.7003, 0.0297], ["C", "2i", 0.2133, 0.4165, 0.4773], ["C", "2i", 0.2199, 0.8168, 0.1379], ["C", "2i", 0.2597, 0.0394, 0.8959], ["C", "2i", 0.2598, 0.3747, 0.5891], ["C", "2i", 0.2588, 0.5731, 0.4778], ["C", "2i", 0.3511, 0.4888, 0.6997], ["C", "2i", 0.3519, 0.6861, 0.5886], ["C", "2i", 0.402, 0.6471, 0.7025], ["H", "2i", 0.1289, 0.4129, 0.134], ["H", "2i", 0.1451, 0.9917, 0.2485], ["H", "2i", 0.2066, 0.9239, 0.911], ["H", "2i", 0.2385, 0.6306, 0.0052], ["H", "2i", 0.2596, 0.0237, 0.8007], ["H", "2i", 0.3794, 0.8406, 0.2014], ["H", "2i", 0.3919, 0.2565, 0.1249], ["H", "2i", 0.4234, 0.0972, 0.9573], ["O", "2i", 0.4859, 0.7584, 0.8049], ["N", "2i", 0.1857, 0.24, 0.0242], ["Cl", "2i", 0.0977, 0.2773, 0.3408], ["Cl", "2i", 0.2012, 0.6273, 0.3417], ["Cl", "2i", 0.2005, 0.183, 0.59], ["Cl", "2i", 0.3936, 0.4374, 0.8378], ["Cl", "2i", 0.4089, 0.8783, 0.5895]], "relaxed_in": "r²SCAN+rVV10", "starting_structure": "a measured one from the Crystallography Open Database"}, "values": {"r²SCAN_gap_without_the_coupling_eV": 3.32, "r²SCAN_gap_with_the_coupling_eV": 3.32, "valence_top_at": "zone-boundary point k = (0, 0.5, −0.5)", "conduction_bottom_at": "near k = (0.5, −0.33, 0.08)", "valence_spin_splitting_meV": 0, "valence_spin_splitting_coefficient_α_eV_Å": 0, "conduction_spin_splitting_meV": 0, "conduction_spin_splitting_coefficient_α_eV_Å": 0}, "ground_state": {"method": "r²SCAN+rVV10", "program": "dft", "energy_above_hull_meV_per_atom": 266, "magnetic_order": "none"}, "notes_on_the_results": {"notes": ["Without the coupling, neither edge is a threefold level that lies clear of the other bands, so no split-off energy is given."]}, "run_times": {"this_property": ["r²SCAN single point, 2 runs (54 atoms): 7 s (18 k-points) and 15 s (72 k-points) on 16 vCPUs.", "r²SCAN single point with band energies, 2 runs (54 atoms, 18 k-points): 28 s (bands at 45 k-points) and 47 s (bands at 95 k-points) on 16 vCPUs (Intel Xeon).", "r²SCAN+SOC single point with band energies (54 atoms, 18 k-points, with a search for the band edges over many further k-points): 46 s on 16 vCPUs (Intel Xeon).", "Together these used 38 vCPU-minutes."]}}